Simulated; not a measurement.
{"formula": "K2CdBe2S4", "space_group": "C2/m", "property": "effective masses", "method": {"name": "r²SCAN without spin–orbit coupling or phonons, as the bare bands' conductivity masses, averaged over each edge's carriers at 300 K", "program": "The DFT code and BoltzTraP2 26.3.1", "known_error": "In our tests against HSE06 with spin–orbit coupling, r²SCAN's mean masses were 8% off for the electrons of 12 semiconductors and 13% off for the holes of nine, which were mostly too light."}, "notes": ["A carrier's mass is the harmonic mean over directions.", "The distance to the next band is the least at one k-point, among the states within 0.1 eV of the edge.", "Coordinates of k are in the reciprocal axes of the conventional cell.", "The remaining notes are on the crystal's structure and ground state.", "The gap in r²SCAN is typically 20 to 30% too narrow, by our tests."], "values": {"electron_mass_mₑ": 1.5, "electron_masses_by_direction_mₑ": {"along b": 0.64, "at 13° from c": 3.1, "at 13° from the normal to the bc plane": 7.5}, "electron_density_of_states_mass_mₑ": 4.0, "effective_density_of_conduction_states_at_300_K_per_cm3": 2e+20, "conduction_bottom_at": "near k = (0.17, 0.48, 0.11)", "distance_to_the_next_conduction_band_eV": 1.13, "hole_mass_mₑ": 0.88, "hole_masses_by_direction_mₑ": {"along b": 0.32, "along a": 5.2, "normal to the ab plane": 12}, "hole_density_of_states_mass_mₑ": 2.1, "effective_density_of_valence_states_at_300_K_per_cm3": 7.5e+19, "valence_top_at": "Γ", "distance_to_the_next_valence_band_eV": 0.79}, "structure": {"cell": {"a": 14.886, "b": 3.683, "c": 7.315, "beta": 110.31}, "sites": [["K", "4i", 0.1246, 0, 0.5272], ["Cd", "2a", 0, 0, 0], ["Be", "4i", 0.322, 0, 0.0218], ["S", "4i", 0.2137, 0, 0.1581], ["S", "4i", 0.4622, 0, 0.2164]], "relaxed_in": "r²SCAN", "starting_structure": "a calculated one from the Alexandria database"}, "ground_state": {"method": "r²SCAN", "program": "dft", "energy_above_hull_meV_per_atom": 45, "magnetic_order": "none"}, "run_times": {"this_property": ["r²SCAN single point with band energies, 2 runs (9 atoms, 60 k-points): 9 s (bands at 1 k-point) and 19 s (bands at 86 k-points) on 4 vCPUs (Intel Xeon).", "r²SCAN single point with band energies, 4 runs (9 atoms, 60 k-points): from 8 s to 13 s (both of those: bands at 320 k-points) on 16 vCPUs (Intel Xeon), summing to 44 s.", "BoltzTraP2, band interpolation and Boltzmann transport (9 atoms, 3 bands, 581 irreducible k-points): 6 s on 4 vCPUs (AMD EPYC).", "Together these used 14 vCPU-minutes."]}}